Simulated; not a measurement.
{"formula": "Cu2SO4", "space_group": "C2/c", "property": "spin–orbit splittings at the band edges", "method": {"name": "r²SCAN with spin–orbit coupling", "program": "dft", "known_error": "In our tests on 11 semiconductors with no atom heavier than tellurium, r²SCAN's split-off energies were typically 5% under the measured ones (in Carrier and Wei, arXiv:cond-mat/0403409), while its gaps are usually too narrow, and its spin splittings have had only one test against measurement (Sakano et al., arXiv:1205.3005)."}, "notes": ["The bands, and so the gap, were made self-consistent with spin–orbit coupling, with no atom moved.", "The crystal has an inversion, which with time reversal keeps every level twofold, so no band's spins are split.", "Coordinates of k are in the reciprocal axes of the conventional cell.", "The remaining notes are on the crystal's structure and ground state.", "r²SCAN binds monovalent Cu in oxides too weakly against divalent Cu and the metal, by about 0.1 eV for each Cu atom in our test against measurement. So it makes Cu₂O unstable against CuO and Cu, though the real one is stable.", "r²SCAN puts Cu's and Ag's filled d levels too high, so such a compound's gap is typically 0.8 to 1.5 eV too narrow, and can close."], "values": {"r²SCAN_gap_without_the_coupling_eV": 1.59, "r²SCAN_gap_with_the_coupling_eV": 1.58, "valence_top_at": "near k = (0.03, 0.64, −0.03)", "conduction_bottom_at": "Γ", "valence_spin_splitting_meV": 0, "valence_spin_splitting_coefficient_α_eV_Å": 0, "conduction_spin_splitting_meV": 0, "conduction_spin_splitting_coefficient_α_eV_Å": 0}, "structure": {"cell": {"a": 9.125, "b": 4.644, "c": 9.672, "beta": 117.71}, "sites": [["Cu", "8f", 0.2298, 0.047, 0.083], ["S", "4e", 0, 0.9446, 0.25], ["O", "8f", 0.0783, 0.1337, 0.39], ["O", "8f", 0.1266, 0.238, 0.7353]], "relaxed_in": "r²SCAN", "starting_structure": "a calculated one from the Open Quantum Materials Database"}, "ground_state": {"method": "r²SCAN", "program": "dft", "energy_above_hull_meV_per_atom": 101, "magnetic_order": "none"}, "notes_on_the_results": {"notes": ["Without the coupling, neither edge is a threefold level that lies clear of the other bands, so no split-off energy is given.", "The remaining notes are on the crystal's structure and ground state.", "Another structure of this formula, one from the Materials Project in space group Fddd, lies 27 meV per atom below the crystal."]}, "run_times": {"this_property": ["r²SCAN+SOC single point with band energies (14 atoms, 64 k-points, with a search for the band edges over many further k-points): 15 s on 16 vCPUs (AMD EPYC)."]}}